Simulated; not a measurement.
{"formula": "Bi3O3S", "space_group": "R-3", "property": "band gap", "method": {"name": "HSE06, without phonons or spin–orbit coupling, but for the values that name the coupling", "program": "dft", "known_error": "In our tests HSE06 closed several narrow gaps, of up to 0.3 eV, and an optical one of 0.75 eV. A zero can also be false where the real crystal has a lower symmetry."}, "notes": ["The calculation keeps the crystal's symmetry, so it could miss a gap that needs orbitals or charges to order, or atoms to pair."], "values": {"band_gap_eV": 0.0, "band_gap_with_spin_orbit_eV": 0.0}, "structure": {"cell": {"a": 6.926, "c": 20.397}, "sites": [["Bi", "18f", -0.0012, 0.3596, 0.0745], ["O", "18f", 0.0236, 0.7447, 0.7014], ["S", "6c", 0, 0, 0.1683]], "relaxed_in": "r²SCAN", "starting_structure": "a calculated one from the Alexandria database"}, "ground_state": {"method": "r²SCAN", "program": "dft", "energy_above_hull_meV_per_atom": 124, "band_gap_eV": 0.0, "band_gap_with_spin_orbit_eV": 0.0, "magnetic_order": "none"}, "notes_on_the_results": {"notes": ["The valence and conduction bands overlap, by at least 0.61 eV.", "When HSE06 is made self-consistent with spin–orbit coupling, any gap is still under 0.05 eV."]}, "run_times": {"this_property": ["HSE06 single point with band energies (14 atoms, 4×4×4 k-mesh, bands at 8 k-points): 2.3 min on 16 vCPUs (AMD EPYC).", "HSE06+SOC single point with band energies (14 atoms, 4×4×4 k-mesh, bands at 2 k-points): 5.8 min on 32 vCPUs (AMD EPYC).", "Together these used 3.7 vCPU-hours."]}}